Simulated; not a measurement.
{"formula": "BaRh(PO4)2", "space_group": "C2/m", "property": "orbital make-up of the electronic states", "method": {"name": "r²SCAN, with Löwdin's projections of the states", "program": "our DFT code", "known_error": "In our tests on 61 crystals, our DFT code and VASP agreed within 0.05 eV on a centre and 1 point on a share nine times in ten, but another choice of orbitals often changes a share by 10 to 60% of itself, and typically moves a centre by 0.1 eV, or by 0.3 for an early metal's d and 0.7 for a metal's p."}, "notes": ["Our DFT code projects the states on free atoms' orbitals, made orthogonal by Löwdin's method, and our own script averages over energy, so counts and shares are approximate.", "A shell's centre is the mean energy of the middle 80% of its filled states, over all its element's atoms, and its marks are the means around their 10% and 90% points. Its count includes its share of the bonds, so a formally empty shell has one too.", "What a shell has below the lowest energy that is counted, as in the 2s bands of N, O and F, is left out, so its count can be short.", "Energies are from the Fermi level, and states are counted down to −12 eV, or −17 for Ba 5p. A shell may have gaps between its marks, so its centre is a mean and needn't be a level. Weight in a distant band can pull a mark far out, and the centre too.", "Densities of states are of both spins, and are converged to about 5%, except beside narrow peaks and in dips. Those at the Fermi level are averaged over about 0.1 eV, so beside a steep edge they take in its tail.", "The rest of the states lies in shells that aren't named, such as most elements' outer s, or in no orbital, as between the atoms. Most metals' empty p shells aren't projected on, so their neighbours' counts and shares take in part of that weight.", "The empty d shell of Ba is projected on for the shares, and not for the counts.", "The d shell of Ba is wide enough to take in part of the neighbours' states, so its weight at the Fermi level can be too high.", "These states are calculated without spin–orbit coupling, which would split Ba 5p.", "The remaining notes are on the crystal's structure and ground state.", "Without a U, r²SCAN can turn an insulating oxide or halide with moments into a metal.", "r²SCAN can give a metal moments that are too large, or that the real one lacks, and can choose the wrong order."], "caution": "The crystal's structure or ground state is in some doubt; see the notes after the results.", "values": {"filled_shells": {"Ba 5p": {"electrons_per_atom": 6.0, "centre_eV": -11.11, "lower_mark_eV": -11.2, "upper_mark_eV": -9.9}, "Rh 4d": {"electrons_per_atom": 7.0, "centre_eV": -3.16, "lower_mark_eV": -7.6, "upper_mark_eV": -0.4}, "P 3p": {"electrons_per_atom": 1.0, "centre_eV": -5.9, "lower_mark_eV": -7.7, "upper_mark_eV": -2.9}, "O 2p": {"electrons_per_atom": 5.0, "centre_eV": -3.82, "lower_mark_eV": -7.6, "upper_mark_eV": -1.4}}, "states_at_the_fermi_level_per_eV_per_atom": 0.22, "mean_states_per_eV_per_atom_in_ranges_from_the_fermi_level": {"−1.5 to 0 eV": 0.37, "−0.3 to 0 eV": 0.25, "0 to 0.3 eV": 0.22, "0 to 1.5 eV": 0.056}, "shares_at_the_fermi_level_percent": {"Rh 4d": 51, "O 2p": 45, "P 3p": 1, "Ba 5d": 1, "the rest": 2}, "states_at_the_fermi_level_per_eV_per_atom_of_its_element": {"Ba 5d": 0.017, "Rh 4d": 1.38, "P 3p": 0.01, "O 2p": 0.15}}, "structure": {"cell": {"a": 8.052, "b": 5.207, "c": 7.771, "beta": 95.46}, "sites": [["Ba", "2a", 0, 0, 0], ["Rh", "2c", 0, 0, 0.5], ["P", "4i", 0.3729, 0, 0.699], ["O", "4i", 0.2424, 0, 0.5419], ["O", "4i", 0.3135, 0, 0.8779], ["O", "8j", 0.0149, 0.258, 0.3136]], "relaxed_in": "r²SCAN", "starting_structure": "a calculated one from the Alexandria database"}, "ground_state": {"method": "r²SCAN", "program": "our DFT code", "energy_above_hull_meV_per_atom": 18, "magnetic_order": "ferromagnetic", "kind_of_order_is_decided_in_this_method": false}, "notes_on_the_results": {"notes": ["Within 1.5 eV of the Fermi level the density of states, per eV and atom and averaged over about 0.1 eV, is highest (0.76) at the lower end of that range. Within 1.5 eV of the Fermi level it is lowest (0.000) at +1.30 eV.", "The remaining notes are on the crystal's structure and ground state.", "The magnetic order is undecided, since the lowest states are too close to rank with confidence.", "The ground state's Fermi level lies about 0.5 eV below a gap of about 1.5 eV, with 1 hole between them for every 12 atoms.", "The ground state leaves out spin–orbit coupling, which is strong on Rh, and can change or remove the moments, and with them the order and any gap."]}, "run_times": {"this_property": ["Our DFT code, r²SCAN single point with density of states, 2 runs (12 atoms, 320 k-points, 2,025-point k-mesh for the density of states, spin-polarised): 65 to 70 s each on 16 vCPUs (AMD EPYC).", "Of these, the runs added for the analysis of the shells (methods run: r²SCAN) used 17 vCPU-minutes.", "Of these, the runs added for the analysis of the Fermi level (methods run: r²SCAN) used 19 vCPU-minutes.", "A calculation may also rest on runs that weren't added for it."]}}